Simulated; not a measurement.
{"formula": "LiNbO2", "space_group": "P6_3/mmc", "property": "effective masses", "method": {"name": "r²SCAN without spin–orbit coupling or phonons, as the bare bands' conductivity masses, averaged over each edge's carriers at 300 K", "program": "The DFT code and BoltzTraP2 26.3.1", "known_error": "In our tests against HSE06 with spin–orbit coupling, r²SCAN's mean masses were 8% off for the electrons of 12 semiconductors and 13% off for the holes of nine, which were mostly too light."}, "notes": ["A carrier's mass is the harmonic mean over directions.", "The distance to the next band is the least at one k-point, among the states within 0.1 eV of the edge.", "The remaining notes are on the crystal's structure and ground state.", "The gap in r²SCAN is typically 20 to 30% too narrow, by our tests."], "structure": {"cell": {"a": 2.903, "c": 10.436}, "sites": [["Li", "2a", 0, 0, 0], ["Nb", "2c", "1/3", "2/3", 0.25], ["O", "4f", "1/3", "2/3", 0.6232]], "relaxed_in": "r²SCAN", "starting_structure": "a measured one from the Crystallography Open Database"}, "values": {"electron_mass_mₑ": 2.7, "electron_masses_by_direction_mₑ": {"in the ab plane": 2.1, "along c": 6.8}, "electron_density_of_states_mass_mₑ": 5.5, "effective_density_of_conduction_states_at_300_K_per_cm3": 3.3e+20, "conduction_bottom_at": "Γ", "distance_to_the_next_conduction_band_eV": 0.0, "hole_mass_mₑ": 0.72, "hole_masses_by_direction_mₑ": {"in the ab plane": 0.54, "along c": 2.0}, "hole_density_of_states_mass_mₑ": 0.81, "effective_density_of_valence_states_at_300_K_per_cm3": 1.8e+19, "valence_top_at": "Γ", "distance_to_the_next_valence_band_eV": 0.18}, "ground_state": {"method": "r²SCAN", "program": "dft", "energy_above_hull_meV_per_atom": 0, "magnetic_order": "none"}, "notes_on_the_results": {"notes": ["Two bands meet at the conduction bottom."]}, "run_times": {"this_property": ["r²SCAN single point with band energies, 6 runs (8 atoms, 192 k-points): from 1 s (bands at 10 k-points) to 5 s (bands at 320 k-points) on 4 vCPUs (AMD EPYC), summing to 18 s.", "BoltzTraP2, band interpolation and Boltzmann transport (8 atoms, 6 bands, 335 irreducible k-points): 54 s on 4 vCPUs (AMD EPYC).", "Together these used 4.8 vCPU-minutes."]}}